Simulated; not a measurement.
{"formula": "CsHoMnCl6", "space_group": "P312", "property": "effective masses", "method": {"name": "r²SCAN+U+rVV10 without spin–orbit coupling or phonons, as the bare bands' conductivity masses, averaged over each edge's carriers at 300 K", "program": "Our DFT code and BoltzTraP2 26.3.1"}, "notes": ["A carrier's mass is the harmonic mean over directions.", "The distance to the next band is the least at one k-point, among the states within 0.1 eV of the edge.", "A density-of-states mass is that of one band with both spins which would hold as many carriers.", "Real 4f levels, which are left out, can lie within the gap, and then take the place of a band edge.", "The moments are held in their order, which a real crystal may have lost at 300 K. Another order, even of nearly the same energy, can halve or double a heavy mass.", "These masses can depend strongly on the U, and with the same U two codes differed by a quarter in one of our tests. Real carriers in such a crystal may hop as small polarons, which are left out.", "Coordinates of k are in the reciprocal axes of the conventional cell.", "The remaining notes are on the crystal's structure and ground state.", "Ho is calculated as trivalent, with its 4f electrons held in the core, so their moment and levels are left out. Its PAW file is pslibrary's, regenerated with an added f projector that was set by agreement with VASP.", "In our tests on five chlorides and bromides, the gap in r²SCAN with a U was up to 1.5 eV too narrow.", "r²SCAN+U+rVV10 can choose the wrong magnetic order, or give one to a crystal that really has none."], "caution": "Some of these results are doubtful; see the notes after them.", "structure": {"cell": {"a": 6.705, "c": 7.647}, "sites": [["Cs", "1a", 0, 0, 0], ["Ho", "1d", "1/3", "2/3", 0.5], ["Mn", "1f", "2/3", "1/3", 0.5], ["Cl", "6l", 0.3783, 0.0084, 0.3053]], "relaxed_in": "r²SCAN+U+rVV10 (U = 1.7 eV on Mn)", "starting_structure": "a calculated one from the Alexandria database"}, "values": {"electron_mass_mₑ": 6.0, "electron_masses_by_direction_mₑ": {"in the ab plane": 4.4, "along c": 22}, "electron_density_of_states_mass_mₑ": 8.3, "effective_density_of_conduction_states_at_300_K_per_cm3": 6.1e+20, "conduction_bottom_at": "M", "distance_to_the_next_conduction_band_of_its_spin_eV": 0.0, "distance_to_the_conduction_bottom_of_the_other_spin_eV": 0.08, "hole_mass_mₑ": 12, "hole_masses_by_direction_mₑ": {"in the ab plane": 9.9, "along c": 17}, "hole_density_of_states_mass_mₑ": 9.6, "effective_density_of_valence_states_at_300_K_per_cm3": 7.5e+20, "valence_top_at": "near k = (0, 0, 0.11)", "distance_to_the_next_valence_band_of_its_spin_eV": 0.0, "distance_to_the_valence_top_of_the_other_spin_eV": 1.05}, "ground_state": {"method": "r²SCAN+U+rVV10", "program": "our DFT code", "energy_above_hull_meV_per_atom": 41, "magnetic_order_without_4f_moments": "ferromagnetic", "kind_of_order_is_decided_in_this_method": false}, "notes_on_the_results": {"notes": ["The remaining notes are on the crystal's structure and ground state.", "The magnetic order is undecided, since the lowest states are too close to rank with confidence.", "The gap depends on the order: in r²SCAN+U+rVV10 and on the same k-points, another state, with opposed spins and no net moment, has a gap that is 0.07 eV wider."], "on_the_method": {"known_error": "We have no test on magnets or on bands as narrow as its electrons' and holes', whose masses depend strongly on the functional and the U, and whose real carriers often hop as small polarons."}}, "run_times": {"this_property": ["Our DFT code, r²SCAN+U+rVV10 single point with band energies, 6 runs (9 atoms, 192 k-points, spin-polarised): from 16 s (bands at 2 k-points) to 47 s (bands at 320 k-points) on 16 vCPUs, summing to 3.1 min.", "BoltzTraP2, band interpolation and Boltzmann transport (9 atoms, 7 bands, 280 irreducible k-points): 6 s on 4 vCPUs (AMD EPYC).", "Together these used 50 vCPU-minutes."]}}